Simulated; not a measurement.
{"formula": "Zr2TiPd9", "space_group": "P4/mmm", "property": "plasma frequency and Fermi velocity", "method": {"name": "r²SCAN", "program": "The DFT code and BoltzTraP2 26.3.1", "known_error": "In our tests on 28 metals, its plasma frequencies missed the measured ones by 13% in the median and were mostly too high, most of all in the magnets Fe and FeSn, at 1.7 and 2.6 times the measured."}, "notes": ["BoltzTraP2 interpolated the bands from 702 irreducible k-points. The sums over the Fermi surface are at 300 K, without spin–orbit coupling. The plasma frequency is Drude's, unscreened. All electrons are taken to have one mean free path λ, which isn't calculated. Correlations that make electrons heavier are left out.", "These are the figures of the magnetic order that is given, and can change much with that order."], "caution": "The crystal's structure or ground state is in some doubt; see the notes after the results.", "structure": {"cell": {"a": 3.967, "c": 11.882}, "sites": [["Zr", "2g", 0, 0, 0.3296], ["Ti", "1a", 0, 0, 0], ["Pd", "1c", 0.5, 0.5, 0], ["Pd", "2e", 0, 0.5, 0.5], ["Pd", "2h", 0.5, 0.5, 0.3311], ["Pd", "4i", 0, 0.5, 0.1616]], "relaxed_in": "r²SCAN", "starting_structure": "a calculated one from the Alexandria database"}, "values": {"plasma_frequency_eV": 2.34, "rms_fermi_velocity_1e5_m_per_s": 4.21, "resistivity_times_mean_free_path_1e-16_ohm_m2": 48.8, "lowest_plasma_frequency_eV": 1.8, "highest_plasma_frequency_eV": 2.57, "resistivity_times_mean_free_path_along_best_axis_1e-16_ohm_m2": 39.9, "resistivity_times_mean_free_path_along_worst_axis_1e-16_ohm_m2": 87.6, "spin_polarisation_of_current_percent": -2}, "ground_state": {"method": "r²SCAN", "program": "dft", "energy_above_hull_meV_per_atom": 19, "magnetic_order": "ferromagnetic", "kind_of_order_is_decided_in_this_method": false}, "notes_on_the_results": {"notes": ["The plasma frequency is 2.57 eV in the ab plane and 1.80 along c, with a root mean square of 2.34.", "The resistivity times λ is 39.9 × 10⁻¹⁶ Ω m² in the ab plane and 87.6 along c, with a harmonic mean of 48.8.", "The mean plasma frequency is 1.64 eV for the majority spin and 1.67 eV for the minority spin, which add in squares. In these sums the two spins have 0.16 and 0.02 states per eV and atom, with root-mean-square velocities of 3.15 and 8.49 × 10⁵ m/s. With one relaxation time, the current's spin polarisation is 2%, in favour of the minority spin.", "The remaining notes are on the crystal's structure and ground state.", "The magnetic order is undecided, since the lowest states are too close to rank with confidence. DFT often gives a metal weak moments that the real one lacks, so this one's may not be real."]}, "run_times": {"this_property": ["r²SCAN single point with band energies, 8 runs (12 atoms, 648 k-points, spin-polarised): from 21 s (bands at 351 k-points) to 1.8 min (bands at 320 k-points) on 16 vCPUs, summing to 7.2 min.", "BoltzTraP2, band interpolation and Boltzmann transport, 4 runs (12 atoms, 14 bands): from 14 s (56 irreducible k-points) to 21 s (300 irreducible k-points) on 4 vCPUs (AMD EPYC), summing to 68 s.", "Together these used 2.0 vCPU-hours."]}}